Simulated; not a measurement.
{"formula": "BaPd5Ga3", "space_group": "Cmcm", "property": "orbital make-up of the electronic states", "method": {"name": "r²SCAN, with Löwdin's projections of the states", "program": "our DFT code", "known_error": "In our tests on 61 crystals, our DFT code and VASP agreed within 0.05 eV on a centre and 1 point on a share nine times in ten, but another choice of orbitals often changes a share by 10 to 60% of itself, and typically moves a centre by 0.1 eV, or by 0.3 for an early metal's d and 0.7 for a metal's p."}, "notes": ["Our DFT code projects the states on free atoms' orbitals, made orthogonal by Löwdin's method, and our own script averages over energy, so counts and shares are approximate.", "A shell's centre is the mean energy of the middle 80% of its filled states, over all its element's atoms, and its marks are the means around their 10% and 90% points. Its count includes its share of the bonds, so a formally empty shell has one too.", "Energies are from the Fermi level, and states are counted down to −12 eV, or −17 for Ba 5p, Ga 4s and Ga 4p. A shell may have gaps between its marks, so its centre is a mean and needn't be a level. Weight in a distant band can pull a mark far out, and the centre too.", "Densities of states are of both spins, and are converged to about 5%, except beside narrow peaks and in dips. Those at the Fermi level are averaged over about 0.1 eV, so beside a steep edge they take in its tail.", "The rest of the states lies in shells that aren't named, such as most elements' outer s, or in no orbital, as between the atoms. Most metals' empty p shells aren't projected on, so their neighbours' counts and shares take in part of that weight.", "The empty d shell of Ba is projected on for the shares, and not for the counts.", "The d shell of Ba is wide enough to take in part of the neighbours' states, so its weight at the Fermi level can be too high.", "These states are calculated without spin–orbit coupling, which would split Ba 5p."], "structure": {"cell": {"a": 4.077, "b": 13.07, "c": 12.778}, "sites": [["Ba", "4c", 0, 0.1725, 0.25], ["Pd", "4a", 0, 0, 0], ["Pd", "8f", 0, 0.1962, 0.5677], ["Pd", "8f", 0, 0.4521, 0.1431], ["Ga", "4c", 0, 0.9026, 0.25], ["Ga", "8f", 0, 0.3805, 0.5365]], "relaxed_in": "r²SCAN", "starting_structure": "a calculated one from the Alexandria database"}, "values": {"filled_shells": {"Ba 5p": {"electrons_per_atom": 5.9, "centre_eV": -13.6, "lower_mark_eV": -13.8, "upper_mark_eV": -13.0}, "Pd 4d": {"electrons_per_atom": 9.3, "centre_eV": -3.08, "lower_mark_eV": -4.8, "upper_mark_eV": -1.6}, "Ga 4s": {"electrons_per_atom": 1.3, "centre_eV": -6.56, "lower_mark_eV": -8.4, "upper_mark_eV": -1.6}, "Ga 4p": {"electrons_per_atom": 2.1, "centre_eV": -3.04, "lower_mark_eV": -5.9, "upper_mark_eV": -0.4}}, "states_at_the_fermi_level_per_eV_per_atom": 0.42, "mean_states_per_eV_per_atom_in_ranges_from_the_fermi_level": {"−1.5 to 0 eV": 0.46, "−0.3 to 0 eV": 0.35, "0 to 0.3 eV": 0.42, "0 to 1.5 eV": 0.41}, "shares_at_the_fermi_level_percent": {"Ga 4p": 42, "Pd 4d": 29, "Ba 5d": 13, "Ga 4s": 5, "the rest": 11}, "states_at_the_fermi_level_per_eV_per_atom_of_its_element": {"Ba 5d": 0.49, "Pd 4d": 0.22, "Ga 4s": 0.07, "Ga 4p": 0.53}}, "ground_state": {"method": "r²SCAN", "program": "our DFT code", "energy_above_hull_meV_per_atom": 50, "magnetic_order": "none"}, "notes_on_the_results": {"notes": ["Within 1.5 eV of the Fermi level the density of states, per eV and atom and averaged over about 0.1 eV, is highest (0.74) at the lower end of that range. Within 1.5 eV of the Fermi level it is lowest (0.32) at −0.20 eV."]}, "run_times": {"this_property": ["Our DFT code, r²SCAN single point with density of states, 2 runs (18 atoms, 243 k-points, 1,734-point k-mesh for the density of states): 3.3 to 3.8 min each on 16 vCPUs (Intel Xeon).", "Of these, the runs added for the analysis of the shells (methods run: r²SCAN) used 53 vCPU-minutes.", "Of these, the runs added for the analysis of the Fermi level (methods run: r²SCAN) used 61 vCPU-minutes.", "A calculation may also rest on runs that weren't added for it."]}}